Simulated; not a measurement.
{"formula": "CaGaAlS4", "space_group": "Cmcm", "property": "electric field gradients and quadrupole couplings", "method": {"name": "r²SCAN", "program": "dft", "known_error": "In our tests on 74 crystals, 83 quadrupole couplings of various elements lay typically 10% from the measured ones, and within 25% four times in five, though small ones can be far off."}, "notes": ["The gradients are for atoms at rest. Vzz is the tensor's principal value of largest size. A coupling is the size of eQVzz/h, for the isotope's tabulated quadrupole moment Q (Stone, IAEA, INDC(NDS)-0833, 2021). A site's number counts its element's sites in the structure's order.", "The remaining notes are on the crystal's structure and ground state.", "The gap in r²SCAN is typically 20 to 30% too narrow, by our tests."], "caution": "Some of these results are doubtful; see the notes after them.", "structure": {"cell": {"a": 7.548, "b": 11.313, "c": 7.469}, "sites": [["Ca", "4a", 0, 0, 0], ["Ga", "4c", 0, 0.3591, 0.25], ["Al", "4c", 0, 0.6378, 0.25], ["S", "8f", 0, 0.2481, 0.5028], ["S", "8g", 0.2218, 0.5009, 0.25]], "relaxed_in": "r²SCAN", "starting_structure": "a calculated one from the Alexandria database"}, "values": {"sites": {"Ca": {"Vzz_1e21_V_per_m2": -1.65, "asymmetry": 0.99, "isotope": "43Ca", "quadrupole_coupling_size_MHz": 1.62, "highest_NQR_line_MHz": 0.311}, "Ga": {"Vzz_1e21_V_per_m2": 3.2, "asymmetry": 0.86, "isotope": "69Ga", "quadrupole_coupling_size_MHz": 13.2, "highest_NQR_line_MHz": 7.37}, "Al": {"Vzz_1e21_V_per_m2": 0.97, "asymmetry": 0.6, "Vzz_axis": "along a", "isotope": "27Al", "quadrupole_coupling_size_MHz": 3.43, "highest_NQR_line_MHz": 0.969}, "S1": {"Vzz_1e21_V_per_m2": -12.0, "asymmetry": 0.91, "isotope": "33S", "quadrupole_coupling_size_MHz": 20.1, "highest_NQR_line_MHz": 11.4}, "S2": {"Vzz_1e21_V_per_m2": -9.51, "asymmetry": 0.52, "isotope": "33S", "quadrupole_coupling_size_MHz": 16.0, "highest_NQR_line_MHz": 8.32}}}, "ground_state": {"method": "r²SCAN", "program": "dft", "energy_above_hull_meV_per_atom": 54, "magnetic_order": "none"}, "notes_on_the_results": {"notes": ["By Löwdin's projections, Al's p orbital along the axis of Vzz holds 0.51 electrons, and the two across it 0.52 each on average. These counts move charge from anions to cations, so they compare only between sites with like neighbours, and to about 0.03 electron. In our tests an imbalance of under 0.2 electron followed the gradient poorly.", "Where the asymmetry is near 1, Vzz's sign and axis say little."]}, "run_times": {"this_property": ["r²SCAN single point with electric field gradients (14 atoms, 128 k-points): 13 s on 4 vCPUs (AMD EPYC).", "r²SCAN single point (14 atoms, 128 k-points): 19 s on 4 vCPUs (AMD EPYC).", "Together these used 2.1 vCPU-minutes."]}}